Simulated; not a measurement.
{"formula": "TiPd2Zn", "space_group": "Fm-3m", "property": "relaxed structure and formation energy", "method": {"name": "r²SCAN", "program": "dft", "known_error": "On alloys and other crystals with few anions or none in our tests, it missed measured formation enthalpies by 0.05 eV per atom and volumes by 1.5% on average. Its competing phases and elements may have used any of our builds. Put on one zero, their energies agreed within 0.13 meV per atom in nine of ten, but about one magnetic run in fifty ended in another state."}, "notes": ["A learned potential took the relaxation's first steps, and DFT finished it. No distortion of lower symmetry was looked for, except any that an order of spins or orbitals brings, so the crystal may be unstable against one.", "The hull is built from a list of measured and predicted phases of these elements, in the same method. Most of those were relaxed by a learned potential and then loosely by DFT, which in a few left the potential's cell as it was.", "In our tests the cohesive energies of 22 transition metals missed by 0.4 eV per atom on average, and a compound carries its elements' errors in proportion.", "The states at the Fermi level are averaged over about 0.1 eV.", "The formation energy is relative to ω-Ti (lower in r²SCAN than its usual form), fcc Pd (ferromagnetic in r²SCAN, unlike the real metal; the moments lower that metal by about 10 meV per Pd atom) and hcp Zn.", "The relaxed crystal is itself among the listed phases, one from the Materials Project."], "values": {"formation_energy_eV_per_atom": -0.599, "energy_above_hull_meV_per_atom": 35, "cohesive_energy_eV_per_atom": 4.19, "band_gap_eV": 0.0, "states_at_fermi_level_per_eV_per_atom": 0.66, "unenhanced_sommerfeld_coefficient_mJ_per_K2_per_mol_of_atoms": 1.56, "density_g_per_cm3": 9.2, "volume_Å3_per_atom": 14.71, "magnetic_order": "none", "dimensions_of_bonding": 3, "is_polar": false, "nearest_neighbours_Å": {"Pd–Zn": 2.67, "Ti–Pd": 2.67}, "neighbours": {"Ti": "8 Pd at 2.67 Å and 6 Zn at 3.09 Å", "Pd": "4 Ti at 2.67 Å, 4 Zn at 2.67 Å and 6 Pd at 3.09 Å", "Zn": "8 Pd at 2.67 Å and 6 Ti at 3.09 Å"}, "lowest_mixture_of_other_formulas": [{"formula": "Ti2Pd3Zn", "space_group": "P4mm", "share_of_atoms": 0.75, "formation_energy_eV_per_atom": -0.617, "structure_is_by_analogy": true}, {"formula": "PdZn", "space_group": "P4/mmm", "share_of_atoms": 0.25, "formation_energy_eV_per_atom": -0.596, "structure_is_from": "the Materials Project"}], "energy_above_that_mixture_meV_per_atom": 13}, "structure": {"cell": {"a": 6.174}, "sites": [["Ti", "4a", 0, 0, 0], ["Pd", "8c", 0.25, 0.25, 0.25], ["Zn", "4b", 0.5, 0.5, 0.5]], "relaxed_in": "r²SCAN", "before_relaxation": {"source": "a calculated one from the Open Quantum Materials Database", "space_group": "Fm-3m", "cell": {"a": 6.223}, "sites": [["Ti", "4a", 0, 0, 0], ["Pd", "8c", 0.25, 0.25, 0.25], ["Zn", "4b", 0.5, 0.5, 0.5]]}}, "notes_on_the_results": {"notes": ["The crystal lies 35 meV per atom above another structure of this formula, one from Alexandria in space group I4/mmm. That structure has a formation energy of −0.634 eV per atom and 14.5 Å³ per atom, and is listed with 4 atoms in its primitive cell. On its own mesh of k-points, that structure's gap is zero in r²SCAN.", "No lower state came from starting with parallel or opposed spins."]}, "run_times": {"relaxation_and_ground_state": ["The learned potential PET-MAD, first guess at the structure, which DFT may not use (4 atoms): 13 s on 4 vCPUs (AMD EPYC).", "r²SCAN single point, 7 runs: from 4 s to 9 s (both of those: 4 atoms, 8×8×8 k-mesh, spin-polarised, light settings) on 4 vCPUs, summing to 51 s.", "r²SCAN relaxation, 2 runs (4 atoms): 10 s (9×9×9 k-mesh, 5 steps) and 18 s (15×15×15 k-mesh, 4 steps) on 4 vCPUs (Intel Xeon).", "r²SCAN single point with band energies (4 atoms, 9×9×9 k-mesh, bands at 132 k-points): 13 s on 4 vCPUs (Intel Xeon).", "Together these used 7.0 vCPU-minutes."]}}